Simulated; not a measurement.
{"series": "Ions by the loss of CO from Co(SiCl3)(CO)ₙ, in the gas", "what_changes": "the number of CO ligands, n", "about": "These values are gathered from the members' own records, and the series may have further members that aren't given here. A pair of members is compared in the methods that have both. The methods disagree on it if two put it in opposite orders, each by more than any stated margin, and it's otherwise too close to tell if one is within that margin. Signs are counted likewise. A percentage is null where the mean size is within the margin. Agreement between methods doesn't show that they're right.", "quantities": [{"quantity": "the threshold at 0 K of dissociative ionisation, in eV", "methods_and_checks": ["A threshold is the least energy that an electron has to bring for the parts at rest, with no barrier or resonance calculated, and a negative one means that the step gives out energy. Single points in PySCF, in a triple-zeta basis with diffuse functions (quadruple zeta for CCSD(T)), on ωB97X-D3(BJ) structures, with a shared spin–orbit shift and, unless the value is vertical, zero-point energy. A member may never have been made. Each ion has the lowest form that any start reached. Other isomers weren't searched for, and may lie lower. The check that follows covers only the members that are marked as within it. On 16 measured thresholds of dissociative ionisation (of halomethanes, three hydrides and three carbonyls), ωB97M-V is off by a mean of 0.25 eV (2.1%), which passes the limit of 3% that was set beforehand, as do its trends."], "members": [{"member": "e⁻ + Co(SiCl3)(CO) → Co(SiCl3)⁺ (rearranged) + CO + 2 e⁻", "note": "Co(SiCl3)⁺ has 1 new Co–Cl contact at a bonding distance (2.37 Å). So this value isn't comparable with an intact ion's. The methods disagree on the form of Co(SiCl3)(CO): another is lower in r²SCAN-D4, by up to 0.12 eV. The methods disagree on the spin of Co(SiCl3)⁺: the doublet is lower in B2GP-PLYP-D3(BJ), by up to 0.19 eV. The relaxed Co(SiCl3)⁺ is taken as the quartet in every method.", "ωB97M-V": 9.26, "PBE0-D3(BJ)": 9.37, "r²SCAN-D4": 9.63, "B2GP-PLYP-D3(BJ)": 9.88, "CCSD(T)": 9.46}, {"member": "e⁻ + Co(SiCl3)(CO)2 → Co(SiCl3)(CO)⁺ (rearranged) + CO + 2 e⁻", "note": "Co(SiCl3)(CO)⁺ has 1 new Co–Cl contact at a bonding distance (2.24 Å). So this value isn't comparable with an intact ion's. The methods disagree on the spin of Co(SiCl3)(CO)2: the singlet is lower in r²SCAN-D4 and B2GP-PLYP-D3(BJ), by up to 0.83 eV. The relaxed Co(SiCl3)(CO)2 is taken as the triplet in every method. In the reference determinant of B2GP-PLYP-D3(BJ), Co(SiCl3)(CO)⁺ is a mixture of spins (⟨S²⟩ is 1.30, against 0.75 for a pure doublet), which makes B2GP-PLYP-D3(BJ) less sure.", "ωB97M-V": 8.34, "PBE0-D3(BJ)": 8.55, "r²SCAN-D4": 8.67, "B2GP-PLYP-D3(BJ)": 8.63}, {"member": "e⁻ + Co(SiCl3)(CO)3 → Co(SiCl3)(CO)2⁺ + CO + 2 e⁻", "note": "ωB97M-V lies 0.39 eV outside the other functionals' range for this value, so the main value is unsure. In smaller compounds of transition metals where it did so, CCSD(T) usually lay towards the others. The double hybrid lies 0.84 eV outside the other functionals' range for this value. Either side may be wrong, as where one determinant describes a species badly. Its own record has more doubts.", "ωB97M-V": 8.21, "PBE0-D3(BJ)": 8.6, "r²SCAN-D4": 9.27, "B2GP-PLYP-D3(BJ)": 10.11}, {"member": "e⁻ + Co(SiCl3)(CO)4 → Co(SiCl3)(CO)3⁺ + CO + 2 e⁻", "note": "ωB97M-V lies 0.40 eV outside the other functionals' range for this value, so the main value is unsure. In smaller compounds of transition metals where it did so, CCSD(T) usually lay towards the others. The double hybrid lies 1.47 eV outside the other functionals' range for this value. Either side may be wrong, as where one determinant describes a species badly. Its own record has more doubts.", "ωB97M-V": 8.69, "PBE0-D3(BJ)": 9.09, "r²SCAN-D4": 9.64, "B2GP-PLYP-D3(BJ)": 11.11}], "agreement": {"margin": 0.05, "all methods": {"on_each_member's_sign": {"agree": 4, "disagree": 0}, "on_each_pair's_order": {"agree": 3, "disagree": 3}}, "PBE0-D3(BJ) against ωB97M-V": {"on_each_member's_sign": {"agree": 4, "disagree": 0}, "on_each_pair's_order": {"agree": 5, "disagree": 0, "too_close_to_tell": 1}, "mean_difference": 0.277, "mean_absolute_difference_as_percent_of_the_mean_size": 3.2, "mean_absolute_difference_in_changes_between_members_as_percent_of_their_mean_size": 30.0}, "r²SCAN-D4 against ωB97M-V": {"on_each_member's_sign": {"agree": 4, "disagree": 0}, "on_each_pair's_order": {"agree": 4, "disagree": 1, "too_close_to_tell": 1}, "mean_difference": 0.678, "mean_absolute_difference_as_percent_of_the_mean_size": 7.9, "mean_absolute_difference_in_changes_between_members_as_percent_of_their_mean_size": 79.1}, "B2GP-PLYP-D3(BJ) against ωB97M-V": {"on_each_member's_sign": {"agree": 4, "disagree": 0}, "on_each_pair's_order": {"agree": 3, "disagree": 3}, "mean_difference": 1.31, "mean_absolute_difference_as_percent_of_the_mean_size": 15.2, "mean_absolute_difference_in_changes_between_members_as_percent_of_their_mean_size": 219.1}}}, {"quantity": "the threshold at 0 K of dissociative attachment, with the electron on what remains, in eV", "methods_and_checks": ["A threshold is the least energy that an electron has to bring for the parts at rest, with no barrier or resonance calculated, and a negative one means that the step gives out energy. Single points in PySCF, in a triple-zeta basis with diffuse functions (quadruple zeta for CCSD(T)), on ωB97X-D3(BJ) structures, with a shared spin–orbit shift and, unless the value is vertical, zero-point energy. A member may never have been made. Each ion has the lowest form that any start reached. Other isomers weren't searched for, and may lie lower. Thresholds of attachment aren't checked against measurements."], "members": [{"member": "e⁻ + Co(SiCl3)(CO) → Co(SiCl3)⁻ + CO", "note": "The methods disagree on the form of Co(SiCl3)(CO): another is lower in r²SCAN-D4, by up to 0.12 eV. The methods disagree on the spin of Co(SiCl3)⁻: the doublet is lower in ωB97M-V, by up to 0.09 eV. The relaxed Co(SiCl3)⁻ is taken as the quartet in every method.", "ωB97M-V": -0.24, "PBE0-D3(BJ)": -0.12, "r²SCAN-D4": 0.04, "B2GP-PLYP-D3(BJ)": -0.03, "CCSD(T)": -0.08}, {"member": "e⁻ + Co(SiCl3)(CO)2 → Co(SiCl3)(CO)⁻ + CO", "note": "The methods disagree on the spin of Co(SiCl3)(CO)2: the singlet is lower in r²SCAN-D4 and B2GP-PLYP-D3(BJ), by up to 0.83 eV. The relaxed Co(SiCl3)(CO)2 is taken as the triplet in every method. In the reference determinant of B2GP-PLYP-D3(BJ), Co(SiCl3)(CO)⁻ is a mixture of spins (⟨S²⟩ is 1.62, against 0.75 for a pure doublet), which makes B2GP-PLYP-D3(BJ) less sure.", "ωB97M-V": -1.25, "PBE0-D3(BJ)": -1.09, "r²SCAN-D4": -1.03, "B2GP-PLYP-D3(BJ)": -1.08}, {"member": "e⁻ + Co(SiCl3)(CO)3 → Co(SiCl3)(CO)2⁻ + CO", "note": "The double hybrid lies 1.40 eV outside the other functionals' range for this value. Either side may be wrong, as where one determinant describes a species badly. In the reference determinant of B2GP-PLYP-D3(BJ), Co(SiCl3)(CO)2⁻ is a mixture of spins (⟨S²⟩ is 1.51, against 0.75 for a pure doublet), which makes B2GP-PLYP-D3(BJ) less sure.", "ωB97M-V": -1.47, "PBE0-D3(BJ)": -1.27, "r²SCAN-D4": -0.84, "B2GP-PLYP-D3(BJ)": 0.56}, {"member": "e⁻ + Co(SiCl3)(CO)4 → Co(SiCl3)(CO)3⁻ + CO", "note": "The double hybrid lies 1.62 eV outside the other functionals' range for this value. Either side may be wrong, as where one determinant describes a species badly. In the reference determinant of B2GP-PLYP-D3(BJ), Co(SiCl3)(CO)3⁻ is a mixture of spins (⟨S²⟩ is 1.29, against 0.75 for a pure doublet), which makes B2GP-PLYP-D3(BJ) less sure.", "ωB97M-V": -1.44, "PBE0-D3(BJ)": -1.37, "r²SCAN-D4": -1.3, "B2GP-PLYP-D3(BJ)": 0.32}], "agreement": {"margin": 0.05, "all methods": {"on_each_member's_sign": {"agree": 1, "disagree": 2, "too_close_to_tell": 1}, "on_each_pair's_order": {"agree": 1, "disagree": 4, "too_close_to_tell": 1}}, "PBE0-D3(BJ) against ωB97M-V": {"on_each_member's_sign": {"agree": 4, "disagree": 0}, "on_each_pair's_order": {"agree": 5, "disagree": 0, "too_close_to_tell": 1}, "mean_difference": 0.137, "mean_absolute_difference_as_percent_of_the_mean_size": 12.5, "mean_absolute_difference_in_changes_between_members_as_percent_of_their_mean_size": 11.1}, "r²SCAN-D4 against ωB97M-V": {"on_each_member's_sign": {"agree": 3, "disagree": 0, "too_close_to_tell": 1}, "on_each_pair's_order": {"agree": 4, "disagree": 1, "too_close_to_tell": 1}, "mean_difference": 0.317, "mean_absolute_difference_as_percent_of_the_mean_size": 28.9, "mean_absolute_difference_in_changes_between_members_as_percent_of_their_mean_size": 39.4}, "B2GP-PLYP-D3(BJ) against ωB97M-V": {"on_each_member's_sign": {"agree": 1, "disagree": 2, "too_close_to_tell": 1}, "on_each_pair's_order": {"agree": 1, "disagree": 4, "too_close_to_tell": 1}, "mean_difference": 1.04, "mean_absolute_difference_as_percent_of_the_mean_size": 94.8, "mean_absolute_difference_in_changes_between_members_as_percent_of_their_mean_size": 183.8}}}]}